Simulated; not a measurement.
{"formula": "La2Co3RhAs4", "space_group": "P-4m2", "property": "magnetic moments under pressure", "method": {"name": "r²SCAN, from cells of slightly less and more volume with the shape and atoms relaxed, at 0 K", "program": "dft", "known_error": "In our tests of r²SCAN on three strongly magnetic metals, the net moment's fall with pressure was within 12% of the measured one in two of them, but three times too small in YFe₂, and in 29 crystals whose d ln m/d ln V was 1 or more, another meta-GGA found no magnetic order in half, and typically differed by a factor of two in the rest."}, "notes": ["The remaining notes are on the crystal's structure and ground state.", "r²SCAN puts the magnetic metals Cr, Fe and Co too low in energy beside many of their compounds, so one that has been made can seem unstable, most of all where that element is among its competing phases.", "r²SCAN can give a metal moments that are too large, or that the real one lacks, and can choose the wrong order."], "values": {"log_moment_slope_with_log_volume": 1.6, "hydrostatic_bulk_modulus_GPa": 130}, "structure": {"cell": {"a": 4.245, "c": 9.517}, "sites": [["La", "2g", 0, 0.5, 0.2565], ["Co", "1a", 0, 0, 0], ["Co", "2g", 0, 0.5, 0.6082], ["Rh", "1b", 0.5, 0.5, 0], ["As", "1c", 0.5, 0.5, 0.5], ["As", "1d", 0, 0, 0.5], ["As", "2g", 0, 0.5, 0.861]], "relaxed_in": "r²SCAN", "starting_structure": "a calculated one from the Alexandria database"}, "ground_state": {"method": "r²SCAN", "program": "dft", "energy_above_hull_meV_per_atom": 72, "magnetic_order": "antiferromagnetic"}, "notes_on_the_results": {"notes": ["With 2% less and more volume (steps of 0.02 in ln V), and the shape and atoms relaxed, in the same magnetic order, the pressure changes by +2.73 and −2.48 GPa, which is a bulk modulus of 130 GPa. Each 1% of volume changes a by 0.35% and c by 0.30%.", "The integral of the spin density's size, which is 0.20 μB per atom, changes by −3.28% when squeezed and by +3.11% when stretched, so d ln m/d ln V is 1.60."]}, "run_times": {"this_property": ["r²SCAN relaxation in a fixed cell, 5 runs (20 atoms, 256 k-points, spin-polarised): from 64 s (2 steps) to 1.9 min (4 steps) on 16 vCPUs, summing to 7.7 min."]}}